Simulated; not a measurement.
{"material": "Ni(001) on MoSi₂(101) (molybdenum disilicide structure)", "family": "metal films on ceramics with which they would react", "design": {"metal": "Ni(001)", "substrate": "MoSi2(101)"}, "interface": "Ni(001) on MoSi₂(101) (molybdenum disilicide structure)", "metal_structure": "fcc", "model": "A clean film on a clean face, at 0 K. It is strained to a common cell with at least six of its atoms to a layer, and never to a smaller one or a multiple of that, even where the two lattices match, so it usually meets the face at many different sites. The work of adhesion is the work to part them, or twice the metal's surface energy if that is less. The contact angle follows from it by the Young–Dupré equation.", "method": "r²SCAN+rVV10 with PAW at 450 eV, in the DFT code. The learned potential PET-MAD searched for the face's reconstruction and the film's placing, and DFT relaxed the lowest that it found, with the ceramic's lower half held and the film's outer layers rigid. There is no dipole correction. Each material's crystal and surface energy, and an insulator's band edges, were calculated once beforehand, and aren't among this design's timed runs.", "check_against_measurements": {"summary": "This method failed its check. On 45 pairs that would react, changes in the work of adhesion were 1.3 J/m² from those of liquid drops, mostly read at second hand, where 0.45 was allowed and predicting none gives 0.94. Under half of the large changes had the right sign. The drops' works were divided by 0.78, for temperature. A real drop lies on the products of its reaction, while this film lies on the unreacted crystal. The angle was not scored, and the height and any barrier are unchecked.", "properties": {}}, "warnings": ["The pair was screened for reactions by a potential with no spin, which can miss this metal's."], "work_of_adhesion_J_per_m2": 4.26, "work_to_part_J_per_m2": 4.26, "work_to_part_before_sides_relax_J_per_m2": 4.79, "work_to_part_by_PET_MAD_J_per_m2": 4.2, "given_back_as_sides_relax_J_per_m2": {"film": 0.22, "ceramic": 0.31}, "contact_angle_degrees": 63, "metal_surface_energy_J_per_m2": 2.91, "ceramic_surface_energy_mean_of_both_faces_J_per_m2": 2.61, "first_layer_above_highest_ceramic_atom_angstrom": 1.38, "first_layer_to_nearest_ceramic_atom": {"Ni–Si": {"least_angstrom": 2.12, "mean_angstrom": 2.24, "film_atoms": 16, "film_atoms_near_the_least": 16, "near_means_within_angstrom": 0.35}, "Ni–Mo": {"least_angstrom": 2.57, "mean_angstrom": 2.92, "film_atoms": 16, "film_atoms_near_the_least": 10, "near_means_within_angstrom": 0.35}}, "in_the_top_angstrom_of_a_cell_of_the_bare_face": "1 Si and 1 Mo", "area_angstrom2": 94.4, "film_principal_strains": [0.0261, -0.0426], "angle_as_laid_between_film_shortest_in_plane_bond_and_face_shortest_repeat_degrees": 25.6, "k_mesh": [3, 3, 1], "crystals": ["MoSi₂ is indexed in I4/mmm, with a = 3.197 Å, c = 7.811 Å, as DFT relaxed it. It started from the Crystallography Open Database's entry 1010282, which PET-MAD relaxed first."], "structure_relaxed_by_PET_MAD": {"cell_angstrom": [[-6.777, -5.979, 0.0], [5.628, -8.968, 0.0], [0.0, 0.0, 25.535]], "elements": ["Si", "Si", "Si", "Si", "Si", "Si", "Si", "Mo", "Mo", "Mo", "Mo", "Mo", "Mo", "Mo", "Si", "Si", "Si", "Si", "Si", "Si", "Si", "Si", "Si", "Si", "Si", "Si", "Si", "Si", "Mo", "Mo", "Mo", "Mo", "Mo", "Mo", "Mo", "Si", "Si", "Si", "Si", "Si", "Si", "Si", "Si", "Si", "Si", "Si", "Si", "Si", "Si", "Mo", "Mo", "Mo", "Mo", "Mo", "Mo", "Mo", "Si", "Si", "Si", "Si", "Si", "Si", "Si", "Ni", "Ni", "Ni", "Ni", "Ni", "Ni", "Ni", "Ni", "Ni", "Ni", "Ni", "Ni", "Ni", "Ni", "Ni", "Ni", "Ni", "Ni", "Ni", "Ni", "Ni", "Ni", "Ni", "Ni", "Ni", "Ni", "Ni", "Ni", "Ni", "Ni", "Ni", "Ni", "Ni", "Ni", "Ni", "Ni", "Ni", "Ni", "Ni", "Ni", "Ni", "Ni", "Ni", "Ni", "Ni", "Ni", "Ni", "Ni", "Ni", "Ni", "Ni", "Ni", "Ni", "Ni", "Ni", "Ni", "Ni", "Ni", "Ni", "Ni", "Ni", "Ni", "Ni", "Ni"], "positions_angstrom": [[-3.308, -10.71, 5.5], [-2.176, -7.721, 5.5], [0.088, -1.742, 5.5], [-1.044, -4.731, 5.5], [0.072, -13.7, 5.5], [1.204, -10.71, 5.5], [2.337, -7.721, 5.5], [-1.09, -9.842, 6.389], [0.042, -6.853, 6.389], [-4.47, -6.853, 6.389], [1.174, -3.863, 6.389], [-3.338, -3.863, 6.389], [3.422, -9.842, 6.389], [-2.222, -12.832, 6.389], [-0.011, -11.96, 7.295], [1.122, -8.97, 7.295], [-3.391, -8.97, 7.295], [2.254, -5.981, 7.295], [-2.259, -5.981, 7.295], [-1.127, -2.992, 7.295], [-6.771, -5.981, 7.295], [-2.259, -11.108, 8.276], [-1.127, -8.119, 8.276], [1.138, -2.14, 8.276], [0.005, -5.129, 8.276], [-4.507, -5.129, 8.276], [2.253, -11.108, 8.276], [3.386, -8.119, 8.276], [0.0, -10.255, 9.281], [1.132, -7.266, 9.281], [-3.38, -7.266, 9.281], [2.265, -4.276, 9.281], [-2.248, -4.276, 9.281], [-1.116, -1.287, 9.281], [-1.132, -13.244, 9.281], [-2.272, -9.397, 10.321], [-1.139, -6.408, 10.321], [-5.628, -6.371, 10.282], [0.005, -3.427, 10.269], [1.116, -12.396, 10.272], [2.243, -9.372, 10.254], [3.337, -6.412, 10.338], [-1.163, -11.523, 11.158], [-0.038, -8.6, 11.295], [-4.5, -8.572, 11.221], [1.168, -5.541, 11.301], [-3.338, -5.561, 11.275], [-2.241, -2.602, 11.191], [4.512, -8.532, 11.172], [-3.37, -10.689, 12.287], [-2.333, -7.726, 12.248], [-0.003, -1.67, 12.129], [-1.115, -4.657, 12.224], [-0.037, -13.606, 12.245], [1.194, -10.693, 12.139], [2.176, -7.734, 12.246], [-0.849, -10.801, 13.414], [-0.15, -6.779, 13.059], [-4.651, -6.756, 13.058], [1.169, -3.672, 13.135], [-3.379, -3.892, 13.201], [3.41, -9.925, 13.028], [-2.413, -13.35, 13.301], [1.421, -19.124, 14.79], [1.746, -21.403, 14.686], [1.909, -23.798, 14.836], [-1.211, -14.84, 14.537], [-0.984, -17.239, 14.714], [-0.945, -19.729, 14.765], [-0.469, -22.047, 14.965], [-0.482, -24.376, 14.6], [-0.271, -26.794, 14.674], [-3.45, -17.383, 14.731], [-3.26, -19.829, 14.774], [-2.896, -22.142, 14.726], [-3.143, -24.456, 14.627], [4.167, -21.226, 14.907], [-5.641, -20.256, 14.766], [1.533, -16.78, 14.827], [2.659, -17.732, 16.624], [2.836, -20.133, 16.535], [3.079, -22.592, 16.548], [-0.149, -13.282, 16.55], [0.044, -15.708, 16.499], [0.244, -18.117, 16.574], [0.466, -20.535, 16.579], [0.689, -22.995, 16.652], [0.85, -25.386, 16.494], [-2.337, -16.041, 16.487], [-2.152, -18.476, 16.522], [-1.944, -20.922, 16.589], [-1.742, -23.366, 16.517], [-1.536, -25.733, 16.501], [-4.559, -18.827, 16.532], [-4.326, -21.266, 16.539], [1.554, -19.139, 18.302], [1.762, -21.568, 18.302], [1.97, -23.997, 18.302], [-1.261, -14.655, 18.302], [-1.052, -17.084, 18.302], [-0.844, -19.513, 18.302], [-0.636, -21.942, 18.302], [-0.428, -24.371, 18.302], [-0.22, -26.8, 18.302], [-3.45, -17.458, 18.302], [-3.242, -19.886, 18.302], [-3.034, -22.315, 18.302], [-2.826, -24.744, 18.302], [4.16, -21.194, 18.302], [-5.64, -20.26, 18.302], [1.345, -16.71, 18.302], [2.648, -17.738, 20.035], [2.857, -20.167, 20.035], [3.065, -22.596, 20.035], [-0.166, -13.254, 20.035], [0.042, -15.682, 20.035], [0.251, -18.111, 20.035], [0.459, -20.54, 20.035], [0.667, -22.969, 20.035], [0.875, -25.398, 20.035], [-2.356, -16.056, 20.035], [-2.147, -18.485, 20.035], [-1.939, -20.914, 20.035], [-1.731, -23.343, 20.035], [-1.523, -25.772, 20.035], [-4.545, -18.859, 20.035], [-4.337, -21.288, 20.035]]}, "structure_relaxed_by_DFT": {"cell_angstrom": [[-6.777, -5.979, 0.0], [5.628, -8.968, 0.0], [0.0, 0.0, 25.535]], "elements": ["Si", "Si", "Si", "Si", "Si", "Si", "Si", "Mo", "Mo", "Mo", "Mo", "Mo", "Mo", "Mo", "Si", "Si", "Si", "Si", "Si", "Si", "Si", "Si", "Si", "Si", "Si", "Si", "Si", "Si", "Mo", "Mo", "Mo", "Mo", "Mo", "Mo", "Mo", "Si", "Si", "Si", "Si", "Si", "Si", "Si", "Si", "Si", "Si", "Si", "Si", "Si", "Si", "Mo", "Mo", "Mo", "Mo", "Mo", "Mo", "Mo", "Si", "Si", "Si", "Si", "Si", "Si", "Si", "Ni", "Ni", "Ni", "Ni", "Ni", "Ni", "Ni", "Ni", "Ni", "Ni", "Ni", "Ni", "Ni", "Ni", "Ni", "Ni", "Ni", "Ni", "Ni", "Ni", "Ni", "Ni", "Ni", "Ni", "Ni", "Ni", "Ni", "Ni", "Ni", "Ni", "Ni", "Ni", "Ni", "Ni", "Ni", "Ni", "Ni", "Ni", "Ni", "Ni", "Ni", "Ni", "Ni", "Ni", "Ni", "Ni", "Ni", "Ni", "Ni", "Ni", "Ni", "Ni", "Ni", "Ni", "Ni", "Ni", "Ni", "Ni", "Ni", "Ni", "Ni", "Ni", "Ni", "Ni"], "positions_angstrom": [[-3.308, -10.71, 5.5], [-2.176, -7.721, 5.5], [0.088, -1.742, 5.5], [-1.044, -4.731, 5.5], [0.072, -13.7, 5.5], [1.204, -10.71, 5.5], [2.337, -7.721, 5.5], [-1.09, -9.842, 6.389], [0.042, -6.853, 6.389], [-4.47, -6.853, 6.389], [1.174, -3.863, 6.389], [-3.338, -3.863, 6.389], [3.422, -9.842, 6.389], [-2.222, -12.832, 6.389], [-0.011, -11.96, 7.295], [1.122, -8.97, 7.295], [-3.391, -8.97, 7.295], [2.254, -5.981, 7.295], [-2.259, -5.981, 7.295], [-1.127, -2.992, 7.295], [-6.771, -5.981, 7.295], [-2.259, -11.108, 8.276], [-1.127, -8.119, 8.276], [1.138, -2.14, 8.276], [0.005, -5.129, 8.276], [-4.507, -5.129, 8.276], [2.253, -11.108, 8.276], [3.386, -8.119, 8.276], [0.0, -10.255, 9.281], [1.132, -7.266, 9.281], [-3.38, -7.266, 9.281], [2.265, -4.276, 9.281], [-2.248, -4.276, 9.281], [-1.116, -1.287, 9.281], [-1.132, -13.244, 9.281], [-2.26, -9.389, 10.334], [-1.14, -6.41, 10.312], [-5.631, -6.39, 10.255], [0.01, -3.432, 10.256], [1.123, -12.396, 10.264], [2.251, -9.386, 10.234], [3.354, -6.408, 10.309], [-1.162, -11.523, 11.145], [-0.041, -8.6, 11.276], [-4.503, -8.568, 11.216], [1.162, -5.534, 11.289], [-3.362, -5.562, 11.279], [-2.241, -2.599, 11.201], [4.509, -8.535, 11.166], [-3.381, -10.692, 12.277], [-2.36, -7.709, 12.284], [-0.017, -1.673, 12.105], [-1.135, -4.643, 12.23], [-0.064, -13.6, 12.261], [1.202, -10.683, 12.141], [2.15, -7.728, 12.231], [-0.861, -10.759, 13.361], [-0.142, -6.766, 13.027], [-4.705, -6.762, 13.05], [1.176, -3.667, 13.107], [-3.38, -3.861, 13.174], [3.434, -9.879, 12.988], [-2.435, -13.24, 13.218], [1.43, -19.118, 14.798], [1.721, -21.408, 14.706], [1.896, -23.794, 14.818], [-1.247, -14.764, 14.538], [-0.968, -17.181, 14.708], [-0.942, -19.682, 14.767], [-0.518, -22.01, 14.975], [-0.509, -24.344, 14.61], [-0.288, -26.777, 14.674], [-3.45, -17.351, 14.706], [-3.27, -19.804, 14.789], [-2.886, -22.123, 14.716], [-3.131, -24.445, 14.636], [4.139, -21.189, 14.882], [-5.642, -20.234, 14.76], [1.545, -16.759, 14.821], [2.65, -17.717, 16.629], [2.83, -20.119, 16.538], [3.066, -22.579, 16.543], [-0.165, -13.257, 16.534], [0.045, -15.68, 16.489], [0.238, -18.096, 16.571], [0.456, -20.512, 16.578], [0.682, -22.97, 16.632], [0.848, -25.361, 16.48], [-2.337, -16.023, 16.476], [-2.159, -18.453, 16.511], [-1.942, -20.89, 16.586], [-1.756, -23.344, 16.521], [-1.543, -25.716, 16.496], [-4.566, -18.804, 16.532], [-4.324, -21.245, 16.535], [1.549, -19.118, 18.305], [1.757, -21.547, 18.305], [1.965, -23.976, 18.305], [-1.265, -14.634, 18.305], [-1.057, -17.063, 18.305], [-0.849, -19.492, 18.305], [-0.641, -21.921, 18.305], [-0.433, -24.35, 18.305], [-0.224, -26.778, 18.305], [-3.455, -17.436, 18.305], [-3.247, -19.865, 18.305], [-3.039, -22.294, 18.305], [-2.83, -24.723, 18.305], [4.155, -21.173, 18.305], [-5.645, -20.239, 18.305], [1.341, -16.689, 18.305], [2.644, -17.716, 20.038], [2.852, -20.146, 20.038], [3.06, -22.574, 20.038], [-0.17, -13.232, 20.038], [0.038, -15.661, 20.038], [0.246, -18.09, 20.038], [0.454, -20.519, 20.038], [0.662, -22.948, 20.038], [0.87, -25.377, 20.038], [-2.36, -16.035, 20.038], [-2.152, -18.464, 20.038], [-1.944, -20.893, 20.038], [-1.736, -23.322, 20.038], [-1.527, -25.751, 20.038], [-4.55, -18.838, 20.038], [-4.342, -21.267, 20.038]]}, "notes_on_the_results": {"warnings": ["The ceramic's top, from which the height is taken, is at its highest Si, and 0.30 Å above the bare face's. Of the atoms in its outer 1 Å, 3 of 7 Si have risen by 0.11 to 0.30 Å and 2 of 7 Mo have risen by 0.10 to 0.11 Å. The rest have kept their heights within 0.1 Å.", "By PET-MAD's energies of known phases, these two would react, by 0.32 eV an atom. This is their contact before any new phase has grown."]}, "run_times": ["search of a film's placings with PET-MAD (127 atoms): 81 s on 16 vCPUs (AMD EPYC).", "r²SCAN+rVV10 relaxation of a slab (127 atoms): 351 s on 60 vCPUs (Intel Xeon).", "r²SCAN+rVV10 relaxation of a slab, 5 runs (63 to 64 atoms): 32 to 2,936 s each on 16 vCPUs (AMD EPYC, Intel Xeon)."]}